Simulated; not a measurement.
{"formula": "TaRh6Sn", "space_group": "P4/mmm", "property": "relaxed structure and formation energy", "method": {"name": "r²SCAN", "program": "dft", "known_error": "On alloys and other crystals with few anions or none in our tests, it missed measured formation enthalpies by 0.05 eV per atom and volumes by 1.5% on average. Its competing phases and elements may have used any of our builds. Put on one zero, their energies agreed within 0.13 meV per atom in nine of ten, but about one magnetic run in fifty ended in another state."}, "notes": ["A learned potential took the relaxation's first steps, and DFT finished it. No distortion of lower symmetry was looked for, except any that an order of spins or orbitals brings, so the crystal may be unstable against one.", "The values with spin–orbit coupling rest on a further run, with no atom moved. All the others leave it out.", "The hull is built from a list of measured and predicted phases of these elements, in the same method. Most of those were relaxed by a learned potential and then loosely by DFT, which in a few left the potential's cell as it was.", "In our tests the cohesive energies of 22 transition metals missed by 0.4 eV per atom on average, and a compound carries its elements' errors in proportion.", "The states at the Fermi level are averaged over about 0.1 eV.", "A label such as Rh1 counts that element's sites, in the structure's order.", "The formation energy is relative to bcc Ta, fcc Rh and grey Sn.", "Our list of phases has no other structure of this formula, so none was compared.", "r²SCAN puts grey tin, the reference for Sn, about 0.1 eV per atom too far below white tin, the metal (against the real difference in Mehl et al., arXiv:2010.07168). So a metal's formation energy can be about 0.1 eV too high for each Sn atom, as our fit to measured intermetallics also finds, with a wide scatter. That changes its energy above the hull only where elemental Sn is a competing phase."], "values": {"formation_energy_eV_per_atom": -0.487, "energy_above_hull_meV_per_atom": 0, "cohesive_energy_eV_per_atom": 5.97, "band_gap_eV": 0.0, "states_at_fermi_level_per_eV_per_atom": 0.52, "unenhanced_sommerfeld_coefficient_mJ_per_K2_per_mol_of_atoms": 1.23, "density_g_per_cm3": 12.88, "volume_Å3_per_atom": 14.78, "magnetic_order": "none", "formation_energy_with_spin_orbit_eV_per_atom": -0.485, "band_gap_with_spin_orbit_eV": 0.0, "states_at_fermi_level_with_spin_orbit_per_eV_per_atom": 0.54, "dimensions_of_bonding": 3, "is_polar": false, "nearest_neighbours_Å": {"Rh–Rh": 2.71, "Ta–Rh": 2.71, "Rh–Sn": 2.75}, "neighbours": {"Ta": "12 Rh (8 at 2.71 and 4 at 2.75 Å) [cuboctahedron]", "Rh1": "8 Rh at 2.71 Å and 4 Ta at 2.75 Å [cuboctahedron]", "Rh2": "4 Sn at 2.75 Å and 8 Rh at 2.80 Å [cuboctahedron]", "Rh3": "2 Ta at 2.71 Å, 8 Rh (2 at 2.71, 4 at 2.75 and 2 at 2.80 Å) and 2 Sn at 2.80 Å [cuboctahedron]", "Sn": "12 Rh (4 at 2.75 and 8 at 2.80 Å) [cuboctahedron]"}, "shortest_distances_of_other_pairs_Å": {"Ta–Sn": 3.89, "Ta–Ta": 3.9, "Sn–Sn": 3.9}, "lowest_mixture_of_other_formulas": [{"formula": "TaRh3", "space_group": "Pm-3m", "share_of_atoms": 0.5, "formation_energy_eV_per_atom": -0.649, "structure_is_from": "the Materials Project"}, {"formula": "Rh3Sn", "space_group": "I4/mmm", "share_of_atoms": 0.5, "formation_energy_eV_per_atom": -0.289, "structure_is_from": "our own calculations"}], "energy_above_that_mixture_meV_per_atom": -18}, "structure": {"cell": {"a": 3.896, "c": 7.789}, "sites": [["Ta", "1a", 0, 0, 0], ["Rh", "1c", 0.5, 0.5, 0], ["Rh", "1d", 0.5, 0.5, 0.5], ["Rh", "4i", 0, 0.5, 0.2418], ["Sn", "1b", 0, 0, 0.5]], "relaxed_in": "r²SCAN", "before_relaxation": {"source": "a guess, made by putting other elements into another crystal's structure, and relaxing or resizing it with learned potentials", "space_group": "P4/mmm", "cell": {"a": 3.882, "c": 7.844}, "sites": [["Ta", "1a", 0, 0, 0], ["Rh", "1c", 0.5, 0.5, 0], ["Rh", "1d", 0.5, 0.5, 0.5], ["Rh", "4i", 0, 0.5, 0.2422], ["Sn", "1b", 0, 0, 0.5]]}}, "notes_on_the_results": {"notes": ["The relaxed crystal is itself among the listed phases, one built by analogy with a form of VRh₆Sn.", "No lower state came from starting with parallel spins."]}, "run_times": {"relaxation_and_ground_state": ["The learned potential PET-MAD, first guess at the structure, which DFT may not use (8 atoms): 16 s on 4 vCPUs (AMD EPYC).", "r²SCAN single point, 5 runs (8 atoms): from 7 s (294 k-points, light settings) to 16 s (810 k-points) on 4 vCPUs (AMD EPYC), summing to 54 s.", "r²SCAN relaxation (8 atoms, 300 k-points, 4 steps): 13 s on 4 vCPUs (AMD EPYC).", "r²SCAN single point with band energies (8 atoms, 384 k-points, bands at 175 k-points): 18 s on 4 vCPUs (AMD EPYC).", "r²SCAN single point with density of states (8 atoms, 144 k-points, 1,152-point k-mesh for the density of states): 14 s on 4 vCPUs (AMD EPYC).", "r²SCAN+SOC single point with density of states (8 atoms, 144 k-points, 1,152-point k-mesh for the density of states): 13 s on 16 vCPUs (AMD EPYC).", "Together these used 11 vCPU-minutes."]}}